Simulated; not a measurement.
{"formula": "Zr6FeSe2", "space_group": "Pnnm", "property": "magnetic ground state among collinear orders", "method": {"name": "r²SCAN", "program": "dft", "known_error": "On metals of V to Ni other than oxides and halides in our tests, it told rightly whether a magnet has a net moment or is an antiferromagnet in 82 of 96, made strong magnets' net moments 14% too large on average, and gave moments to 13 of 22 that have no magnetic order. Its competing phases and elements may have used any of our builds. Put on one zero, their energies agreed within 0.13 meV per atom in nine of ten, but about one magnetic run in fifty ended in another state."}, "notes": ["The moments are spins alone, and a site's is that within a sphere whose radius is about 0.4 of its atom's shortest bond.", "A label such as Zr1 counts that element's sites, in the structure's order.", "Plain r²SCAN's moments in the antiferromagnetic metals that we tested were about right where the measured ones are large, but 1 to 2 μB too high where those are about 2 μB or less. Plain r²SCAN also gives moments, small or large, to many metals that have no magnetic order."], "caution": "Some of these results are doubtful; see the notes after them.", "values": {"magnetic_order": "antiferromagnetic", "kind_of_order_is_decided_in_this_method": false, "net_moment_μB_per_formula_unit": 0.0, "site_moments_μB": {"Zr1": [0.04, -0.04], "Zr2": [0.14, -0.14], "Zr3": [0.16, -0.16], "Zr4": [0.16, -0.16], "Fe": [2.1, -2.1]}, "list_of_orders": [{"order": "the ground state's order (spins opposed in none of the Fe–Fe pairs at 3.53 Å, all at 6.84 Å, none at 7.37 Å and half at 8.15 Å)", "energy_meV_per_magnetic_atom": -9.2}, {"order": "spins opposed in none of the Fe–Fe pairs at 3.53 Å, all at 6.84 Å, all at 7.37 Å and none at 8.15 Å", "energy_meV_per_magnetic_atom": -5.6}, {"order": "spins opposed in none of the Fe–Fe pairs at 3.53 Å, all at 6.84 Å, all at 7.37 Å and half at 8.15 Å", "energy_meV_per_magnetic_atom": -5.1}, {"order": "spins opposed in none of the Fe–Fe pairs at 3.53 Å, all at 6.84 Å, all at 7.37 Å and all at 8.15 Å", "energy_meV_per_magnetic_atom": -3.9}, {"order": "parallel spins", "energy_meV_per_magnetic_atom": 0}, {"order": "spins opposed in all of the Fe–Fe pairs at 3.53 Å, all at 6.84 Å, none at 7.37 Å and half at 8.15 Å", "energy_meV_per_magnetic_atom": 89}]}, "structure": {"cell": {"a": 12.97, "b": 15.919, "c": 3.534}, "sites": [["Zr", "4g", 0.0247, 0.1046, 0], ["Zr", "4g", 0.0893, 0.578, 0], ["Zr", "4g", 0.3048, 0.7022, 0], ["Zr", "4g", 0.335, 0.4873, 0], ["Zr", "4g", 0.3827, 0.92, 0], ["Zr", "4g", 0.4094, 0.2453, 0], ["Fe", "4g", 0.2598, 0.0905, 0], ["Se", "4g", 0.0657, 0.2894, 0], ["Se", "4g", 0.1892, 0.8499, 0]], "relaxed_in": "r²SCAN", "starting_structure": "a calculated one from the Materials Project"}, "ground_state": {"method": "r²SCAN", "program": "dft", "energy_above_hull_meV_per_atom": 10}, "notes_on_the_results": {"notes": ["By their coarse meshes of k-points, the list's energies can be several meV off.", "Learned potentials relaxed some other structures of this formula and put them higher, and DFT didn't calculate them, so one may still be lower.", "The magnetic order is undecided, since the lowest states are too close to rank with confidence. One of them has a net moment of 0.5 μB per formula unit, and the values are for another. Spins are parallel out to 3.53 Å, and opposed in all of the Fe–Fe pairs at 6.86 Å and in none at 7.07 Å.", "This is the lowest state found from 19 collinear starts. The list's distances and energies, per Fe, are from rougher runs with fewer k-points, on the structure relaxed from parallel spins. With the two compared states relaxed and with the full k-points, this state lies 11.8 meV per Fe below parallel spins. The list leaves out further states, from −3.5 up."]}}